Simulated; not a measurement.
{"material": "amorphous Bi₅₂Al₃₂Zr₁₆ oxide", "family": "optical oxide films and glasses", "design": {"base": "Bi", "second": "Zr", "second_percent": 16, "third": "Al", "third_percent": 32, "fourth": null, "fourth_percent": 0}, "nominal_atomic_percent": {"Al": 12.4, "Bi": 20.16, "O": 61.24, "Zr": 6.2}, "method": "One cell of this glass, which learned potentials quenched from the melt and DFT then relaxed. One cell's values scatter about the glass's. Springs kept the hot anions from pairing. So fast a quench leaves more disorder than a real glass has, and the composition may really crystallise or unmix. VASP then calculated the cells in r²SCAN+rVV10 at one k-point, without spin. A cell counts as relaxed if no force is over 0.15 eV/Å. A learned potential proposes how the ions follow a strain or a field, and directions in which it slides are pinned. That can leave one cell's modulus a fifth too high. The moduli are Voigt's averages, an upper bound. Neighbours are counted within 1.32 times the cation's usual distance to its three nearest anions, and their means are over the cations. The mean bond length averages each kind of bond's median. The formation energy is from the elements' crystals and molecules, whose runs had their own cutoff and k-meshes, with no correction. The electrons' responses are plain r²SCAN's. The spectrum is of independent electrons on a finer mesh, with the empty bands raised by HSE06's shift. Tauc's line is fitted where α is 30,000 to 200,000 per cm, and no gap is given where it ends well below the cells' lowest transitions. The index is at 633 nm, from ε∞ in a finite field, with that spectrum's dispersion.", "check_against_measurements": {"summary": "Against measurements on dense films and bulk glasses of oxides and oxynitrides, this method's mean error, and its root-mean-square error in a change, were: density 1% low and 5% (45 cases); Young's modulus 18% low and 21% (29 cases); index 1% high and 3% (34 cases); dielectric constant κ 3% low and 37% (76 cases); Tauc gap 13% low and 23% (31 cases, and 1 with no value). Over amorphous materials of all sorts, they were 1% high and 2% for 50 bond lengths, and 1% high and 13% for 53 coordination numbers. No formation energy or thermal conductivity was compared.", "properties": {"density": {"bar": "met", "least_change_taken_as_resolved": "12%"}, "Young's modulus": {"bar": "missed, with an error in a change of 21% (23% among films), against a bar of 11% and 64% for predicting no change", "least_change_taken_as_resolved": "26%"}, "refractive index": {"bar": "missed, with an error in a change of 4.1% among films, against a bar of 3.5% and 19% for predicting no change", "least_change_taken_as_resolved": "7%"}, "dielectric constant κ": {"bar": "missed, with an error in a change of 37% (45% among films), against a bar of 15% and 90% for predicting no change", "least_change_taken_as_resolved": "57%"}, "Tauc gap": {"bar": "missed, with an error in a change of 23%, against a bar of 9% and 39% for predicting no change", "least_change_taken_as_resolved": "26%"}, "mean bond length": {"bar": "missed, with an error in a change of 2.7% among films, against a bar of 2% and 22% for predicting no change", "least_change_taken_as_resolved": "4%"}, "mean coordination number": {"bar": "missed, with an error in a change of 13% (15% among films), against a bar of 10% and 69% for predicting no change", "least_change_taken_as_resolved": "17%"}}}, "atoms_in_the_cell": {"Al": 12, "Bi": 20, "O": 60, "Zr": 6}, "density_g_per_cm3": 6.93, "youngs_modulus_gpa": 83.989, "mean_coordination": 5.184, "mean_bond_length_angstrom": 2.142, "formation_energy_ev_per_atom": -2.324, "bulk_modulus_gpa": 66.848, "shear_modulus_gpa": 32.539, "failures": [], "structure_from_the_learned_potential": {"cubic_cell_side_angstrom": 11.368, "positions_angstrom": {"Al": [[2.223, 3.345, 9.09], [3.619, 7.01, 2.1], [2.672, 4.684, 4.004], [8.014, 7.99, 1.459], [1.116, 7.155, 4.078], [7.133, 7.981, 9.715], [11.187, 0.222, 1.797], [0.353, 4.365, 1.528], [2.398, 2.373, 6.159], [11.286, 1.829, 10.647], [4.964, 8.093, 0.03], [7.182, 2.922, 4.901]], "Bi": [[8.622, 2.272, 8.7], [9.341, 5.351, 10.567], [0.09, 7.828, 1.205], [5.946, 4.593, 2.369], [5.775, 10.53, 1.601], [7.071, 10.773, 7.58], [6.994, 8.122, 4.528], [0.926, 5.628, 7.253], [10.454, 2.578, 5.022], [5.171, 3.337, 7.414], [2.472, 2.26, 1.834], [8.301, 5.67, 7.084], [3.765, 11.291, 8.278], [1.198, 10.6, 4.206], [2.562, 10.451, 0.468], [8.559, 2.738, 1.368], [10.815, 9.175, 9.17], [4.811, 1.081, 4.462], [4.639, 7.405, 7.499], [5.406, 5.06, 10.34]], "O": [[10.066, 4.207, 2.167], [4.429, 9.747, 11.085], [0.541, 8.521, 5.029], [0.86, 2.945, 0.546], [6.848, 8.162, 0.103], [5.74, 2.895, 3.687], [6.506, 11.353, 3.574], [7.883, 6.434, 9.373], [9.936, 4.687, 5.376], [0.922, 1.156, 2.876], [8.128, 9.781, 5.409], [6.134, 3.25, 9.398], [0.88, 7.938, 10.381], [3.554, 6.869, 0.241], [1.544, 4.146, 2.776], [7.763, 4.285, 3.791], [2.222, 3.723, 7.29], [10.457, 10.745, 4.611], [7.765, 6.724, 2.687], [10.166, 10.435, 7.285], [5.217, 5.415, 8.123], [0.989, 2.046, 9.216], [0.874, 4.757, 9.303], [0.721, 5.784, 0.576], [10.136, 0.907, 9.415], [7.811, 9.249, 8.791], [9.908, 2.025, 6.987], [8.152, 9.415, 2.518], [8.518, 1.757, 4.481], [5.35, 7.729, 9.538], [3.956, 5.508, 3.051], [7.223, 3.875, 6.493], [0.328, 0.363, 0.173], [1.087, 10.442, 8.575], [11.076, 6.583, 3.151], [5.015, 8.021, 1.89], [1.904, 5.894, 5.032], [3.274, 4.524, 10.052], [9.743, 2.8, 10.992], [6.521, 7.094, 6.39], [9.533, 0.614, 2.127], [3.064, 3.141, 4.738], [7.705, 4.522, 0.317], [6.222, 1.655, 5.892], [6.373, 0.944, 0.524], [10.648, 7.763, 7.533], [9.431, 7.515, 0.543], [5.2, 9.899, 7.124], [5.708, 0.509, 9.029], [8.953, 7.309, 5.028], [3.666, 11.003, 2.249], [3.568, 1.08, 6.49], [3.284, 1.02, 11.317], [0.454, 10.025, 2.331], [0.943, 1.398, 6.093], [2.182, 7.671, 2.792], [3.676, 2.187, 8.963], [2.401, 6.746, 8.276], [4.991, 3.426, 0.618], [9.228, 4.268, 8.64]], "Zr": [[5.083, 1.815, 10.668], [8.554, 11.098, 3.707], [10.092, 8.968, 5.918], [1.981, 6.191, 10.265], [9.308, 5.652, 3.653], [0.053, 0.664, 7.84]]}}, "structure_relaxed_by_dft": {"cubic_cell_side_angstrom": 11.293, "positions_angstrom": {"Al": [[2.192, 3.365, 9.061], [3.654, 7.071, 2.11], [2.738, 4.722, 3.976], [7.925, 7.898, 1.406], [1.171, 7.178, 4.076], [7.083, 7.863, 9.585], [11.111, 0.248, 1.796], [0.353, 4.368, 1.542], [2.38, 2.402, 6.11], [11.174, 1.829, 10.565], [4.912, 8.079, 11.209], [7.127, 2.861, 4.922]], "Bi": [[8.501, 2.244, 8.6], [9.239, 5.199, 10.583], [0.046, 7.815, 1.231], [6.012, 4.581, 2.388], [5.665, 10.385, 1.62], [7.053, 10.686, 7.472], [6.935, 8.011, 4.507], [0.866, 5.623, 7.194], [10.397, 2.528, 4.894], [5.093, 3.266, 7.388], [2.505, 2.291, 1.769], [8.283, 5.597, 7.058], [3.74, 11.152, 8.25], [1.259, 10.607, 4.186], [2.467, 10.367, 0.438], [8.263, 2.428, 1.276], [10.728, 9.162, 9.134], [4.742, 1.032, 4.452], [4.533, 7.304, 7.386], [5.353, 5.023, 10.311]], "O": [[10.021, 4.252, 2.198], [4.389, 9.731, 10.938], [0.629, 8.531, 5.057], [0.831, 2.96, 0.524], [6.762, 8.06, 0.048], [5.755, 2.793, 3.644], [6.379, 11.112, 3.609], [7.767, 6.275, 9.299], [9.991, 4.649, 5.333], [0.889, 1.212, 2.876], [8.075, 9.699, 5.395], [6.116, 3.23, 9.348], [0.951, 8.019, 10.389], [3.581, 6.874, 0.28], [1.633, 4.212, 2.716], [7.661, 4.336, 3.956], [2.218, 3.73, 7.262], [10.389, 10.665, 4.541], [7.688, 6.637, 2.639], [10.097, 10.356, 7.233], [5.048, 5.337, 8.089], [0.963, 2.067, 9.148], [0.824, 4.788, 9.255], [0.682, 5.795, 0.577], [10.061, 0.863, 9.34], [7.814, 9.117, 8.682], [9.802, 1.949, 6.868], [8.011, 9.319, 2.467], [8.41, 1.7, 4.374], [5.286, 7.683, 9.4], [4.035, 5.608, 3.087], [7.23, 3.747, 6.553], [0.348, 0.377, 0.17], [1.103, 10.401, 8.487], [11.031, 6.634, 3.203], [5.0, 8.186, 1.873], [1.97, 5.92, 5.018], [3.193, 4.516, 10.081], [9.583, 2.721, 10.917], [6.487, 6.952, 6.37], [9.419, 0.518, 2.05], [3.095, 3.167, 4.711], [7.519, 4.425, 0.352], [6.186, 1.562, 5.891], [6.716, 1.118, 0.354], [10.594, 7.685, 7.511], [9.332, 7.44, 0.471], [5.146, 9.81, 7.041], [5.695, 0.488, 8.965], [8.922, 7.266, 4.993], [3.585, 10.878, 2.283], [3.506, 1.082, 6.483], [3.32, 0.994, 11.277], [0.517, 9.996, 2.302], [0.927, 1.431, 5.983], [2.199, 7.719, 2.768], [3.672, 2.212, 8.951], [2.351, 6.773, 8.24], [4.907, 3.343, 0.651], [9.248, 4.198, 8.593]], "Zr": [[5.113, 1.787, 10.587], [8.47, 10.986, 3.704], [10.061, 8.884, 5.881], [1.947, 6.204, 10.215], [9.294, 5.578, 3.62], [0.041, 0.695, 7.761]]}}, "run_times": ["melt and quench on the learned potential PET-MAD-S 1.6 (with VASP's single points, to correct its pressure), 6 runs (98 atoms): 6,775 to 7,266 s each on 4 vCPUs (AMD EPYC).", "r²SCAN+rVV10 relaxation in VASP, 6 runs (98 atoms): 485 to 1,410 s each on 16 vCPUs (AMD EPYC).", "r²SCAN response to a field in VASP, 4 runs (98 atoms): 1,575 to 5,441 s each on 16 vCPUs (AMD EPYC).", "r²SCAN response to a field in VASP (again, by damped steps, as the Born charges had missed their sum rule), with no result, 3 runs: 1,841 to 5,312 s each on 16 vCPUs (AMD EPYC, Intel Xeon).", "r²SCAN+rVV10 elastic constants in VASP, 6 runs (98 atoms): 570 to 1,005 s each on 16 vCPUs (AMD EPYC, Intel Xeon).", "HSE06 levels in VASP, 4 runs (98 atoms): 178 to 264 s each on 16 vCPUs (AMD EPYC, Intel Xeon).", "r²SCAN optical spectrum in VASP, 4 runs (98 atoms): 434 to 1,014 s each on 16 vCPUs (AMD EPYC, Intel Xeon).", "r²SCAN response to a field in VASP (again, by damped steps, as the Born charges had missed their sum rule) (98 atoms): 2,587 s on 16 vCPUs (AMD EPYC).", "r²SCAN+rVV10 force constants in VASP, 2 runs (98 atoms): 388 to 530 s each on 16 vCPUs (AMD EPYC, Intel Xeon)."]}